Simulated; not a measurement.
{"formula": "BaF2", "space_group": "Fm-3m", "property": "the optical frequencies, with the atoms that move in each", "method": {"name": "lattice dynamics at Γ, starting from the crystal as relaxed in r²SCAN-L", "program": "VASP 6.6.1", "run_in": "r²SCAN-L", "as_run": ["VASP calculated the vibrations at Γ from displacements in r²SCAN-L, for the relaxed crystal."], "in_general": "The harmonic frequencies at the zone centre of the primitive cell are calculated in the ground state's own method and magnetic order, for a metal or an insulator. They leave out the longitudinal shift, anharmonicity and the rest of the zone, so they can't show that a crystal is stable. Against 15 or more crystals' measurements, r²SCAN's and HSE06's highest frequency was typically 2 or 3% off, more if soft. Our DFT code gives the force constants, or VASP the forces on displaced atoms, from which our own scripts take them. The scripts impose the crystal's symmetry and the acoustic sum rule, and find the modes."}, "notes": ["VASP calculated the vibrations at Γ from displacements in r²SCAN-L, for the relaxed crystal."], "structure": {"cell": {"a": 6.187}, "sites": [["Ba", "4a", 0, 0, 0], ["F", "8c", 0.25, 0.25, 0.25]], "relaxed_in": "r²SCAN-L", "starting_structure": "a measured one from the Crystallography Open Database"}, "values": {"lowest_optical_vibration_at_Γ_in_cm⁻¹": 183, "highest_vibration_at_Γ_without_the_longitudinal_shift_in_cm⁻¹": 241}, "notes_on_the_results": {"notes": ["Optical vibrations at Γ in cm⁻¹, each with the element that has the largest share of its kinetic energy: 183 (×3, 78% F), 241 (×3, 100% F). In a polar crystal these are the transverse frequencies.", "Each element's frequency in cm⁻¹, if one of its atoms moved in every primitive cell, all in step, with the other atoms held, as a root mean square over sites and directions: Ba 85 and F 205. The root mean square of all the frequencies at Γ, with the three acoustic ones as zero, is 174 cm⁻¹."]}, "run_times": {"this_calculation": ["VASP, r²SCAN-L forces in one displaced cell for Γ phonons, 4 runs (3 atoms, 6×6×6 k-mesh): 24 to 80 s each on 16 vCPUs, summing to 3.4 min."]}}